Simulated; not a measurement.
{"formula": "La2PtTe", "space_group": "P6_3/mmc", "property": "plasma frequency and Fermi velocity", "method": {"name": "r²SCAN+rVV10", "program": "The DFT code and BoltzTraP2 26.3.1", "known_error": "In our tests on 28 metals, its plasma frequencies missed the measured ones by 13% in the median and were mostly too high, most of all in the magnets Fe and FeSn, at 1.7 and 2.6 times the measured."}, "notes": ["BoltzTraP2 interpolated the bands from 1232 irreducible k-points. The sums over the Fermi surface are at 300 K, without spin–orbit coupling. The plasma frequency is Drude's, unscreened. All electrons are taken to have one mean free path λ, which isn't calculated. Correlations that make electrons heavier are left out."], "caution": "The crystal's structure or ground state is in some doubt; see the notes after the results.", "values": {"plasma_frequency_eV": 1.56, "rms_fermi_velocity_1e5_m_per_s": 3.09, "resistivity_times_mean_free_path_1e-16_ohm_m2": 66.0, "lowest_plasma_frequency_eV": 1.08, "highest_plasma_frequency_eV": 1.75, "resistivity_times_mean_free_path_along_best_axis_1e-16_ohm_m2": 53.5, "resistivity_times_mean_free_path_along_worst_axis_1e-16_ohm_m2": 123}, "structure": {"cell": {"a": 4.269, "c": 15.658}, "sites": [["La", "4f", "1/3", "2/3", 0.6063], ["Pt", "2a", 0, 0, 0], ["Te", "2c", "1/3", "2/3", 0.25]], "relaxed_in": "r²SCAN+rVV10", "starting_structure": "a calculated one from the Alexandria database"}, "ground_state": {"method": "r²SCAN+rVV10", "program": "dft", "energy_above_hull_meV_per_atom": 45, "magnetic_order": "none"}, "notes_on_the_results": {"notes": ["The plasma frequency is 1.75 eV in the ab plane and 1.08 along c, with a root mean square of 1.56. On their own k-mesh, these sums have 0.30 states per eV and atom at the Fermi level.", "The resistivity times λ is 53.5 × 10⁻¹⁶ Ω m² in the ab plane and 123 along c, with a harmonic mean of 66.0.", "The remaining notes are on the crystal's structure and ground state.", "Another structure of this formula, one from Alexandria in space group R-3m, lies 11 meV per atom below the crystal."]}, "run_times": {"this_property": ["r²SCAN+rVV10 single point with band energies (8 atoms, 243 k-points, bands at 32 k-points): 18 s on 4 vCPUs (Intel Xeon).", "r²SCAN+rVV10 single point with band energies, 8 runs (8 atoms, 243 k-points): from 9 s (bands at 208 k-points) to 27 s (bands at 1,232 k-points) on 16 vCPUs (AMD EPYC), summing to 2.1 min.", "BoltzTraP2, band interpolation and Boltzmann transport, 5 runs (8 atoms, 4 bands): from 3 s (32 irreducible k-points) to 16 s (1,232 irreducible k-points) on 4 vCPUs (Intel Xeon), summing to 30 s.", "Together these used 37 vCPU-minutes."]}}